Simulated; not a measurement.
{"formula": "Li2PaPuCl8", "space_group": "P-1", "property": "magnetic ground state among collinear orders", "method": {"name": "r²SCAN+U (U = 1 eV on Pu)", "program": "dft", "known_error": "Our tests don't give its error for the magnetic order of a compound of Np or Pu, and it can choose the wrong order, or give one to a crystal that really has none."}, "notes": ["The moments are spins alone, and a site's is that within a sphere whose radius is about 0.4 of its atom's shortest bond.", "The values with spin–orbit coupling rest on a further run, with no atom moved and the spins started along c. All the others leave it out. A small change in an actinide's spin doesn't show that the coupling matters little.", "The polarisation is averaged over about 0.1 eV.", "Few compounds of Pa have been made, so a missing competing phase is likelier than usual.", "A partly filled 5f shell has several states in r²SCAN, and a calculation can end in one that is up to 0.1 eV per atom above the lowest, with another gap and another ranking of the magnetic orders.", "The moments on protactinium and plutonium are the spins alone, without the orbital moment, which opposes the spin and is usually as large or larger. The real moments on protactinium and plutonium, and their order, may be quite different, or they may vanish. With five 5f electrons plutonium's real moment is about 1 μB at most, and with six it is zero, so a larger spin here doesn't mean a larger real moment."], "caution": "Some of these results are doubtful; see the notes after them.", "structure": {"cell": {"a": 6.533, "b": 6.686, "c": 8.468, "alpha": 106.87, "beta": 90.03, "gamma": 100.66}, "sites": [["Li", "2i", 0.4546, 0.6353, 0.6775], ["Pa", "1a", 0, 0, 0], ["Pu", "1b", 0, 0, 0.5], ["Cl", "2i", 0.1103, 0.7667, 0.1871], ["Cl", "2i", 0.1197, 0.7562, 0.7026], ["Cl", "2i", 0.3753, 0.2495, 0.0597], ["Cl", "2i", 0.3925, 0.2643, 0.5476]], "relaxed_in": "r²SCAN+U (U = 1 eV on Pu)", "starting_structure": "a calculated one from the Alexandria database"}, "values": {"magnetic_order": "ferromagnetic", "kind_of_order_is_decided_in_this_method": false, "net_moment_μB_per_formula_unit": 7.0, "magnetisation_T": 0.23, "site_moments_μB": {"Pa": 1.22, "Pu": 5.19}, "spin_polarisation_at_fermi_level_percent": 100, "whole_band_gap_of_the_insulating_spin_eV": 5.26, "with_spin_orbit": {"sizes_of_spin_moments_μB": {"Pa": 1.15, "Pu": 5.02}, "net_spin_moment_μB_per_formula_unit": 6.77}, "without_it_on_the_same_k_points": {"sizes_of_spin_moments_μB": {"Pa": 1.22, "Pu": 5.19}, "net_spin_moment_μB_per_formula_unit": 7.0}, "list_of_orders": [{"order": "parallel spins", "energy_meV_per_magnetic_atom": 0}, {"order": "spins opposed in none of the Pa–Pu pairs at 4.23 Å, none of the Pa–Pa pairs at 6.53 Å and all at 6.69 Å", "energy_meV_per_magnetic_atom": 0.1}, {"order": "spins opposed in none of the Pa–Pu pairs at 4.23 Å, all of the Pa–Pa pairs at 6.53 Å and none at 6.69 Å", "energy_meV_per_magnetic_atom": 0.2}, {"order": "spins opposed in all of the Pa–Pu pairs at 4.23 Å, all of the Pa–Pa pairs at 6.53 Å and none at 6.69 Å", "energy_meV_per_magnetic_atom": 60}, {"order": "Pa opposed to Pu (spins opposed in all of the Pa–Pu pairs at 4.23 Å, none of the Pa–Pa pairs at 6.53 Å and none at 6.69 Å)", "energy_meV_per_magnetic_atom": 60}]}, "ground_state": {"method": "r²SCAN+U", "program": "dft", "energy_above_hull_meV_per_atom": 48}, "notes_on_the_results": {"notes": ["By their coarse meshes of k-points, the list's energies can be several meV off.", "The magnetic order is undecided, since the lowest states are too close to rank with confidence. One of them has opposed spins and no net moment, and the values are for another.", "This is the lowest state found from 13 collinear starts. The list's distances and energies, per Pa or Pu atom, are from rougher runs with fewer k-points, on the structure relaxed from parallel spins. With the full k-points, and relaxed only where that promised a gain, the best other state lies 0.2 meV per Pa or Pu atom higher. The list leaves out further states, from +0.5 up.", "The electrons with a U may settle in several states, and this is the lowest that a search found in this cell.", "The ground state's Fermi level lies about 0.2 eV above a gap of about 0.4 eV, with 1 electron between them for every 12 atoms. It is a half-metal, with its gap in the minority spin. r²SCAN puts the filled 5f levels of protactinium too high and the empty ones too low, which can close a gap, and then makes its magnetic order and spin polarisation unreliable. Such salts are usually insulators, so the real crystal may well have a gap.", "Spin–orbit coupling takes the ground state's density of states at the Fermi level from 0.26 to 0.34 per eV per atom."]}}